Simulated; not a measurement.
{"formula": "CaIrO3", "space_group": "Cmcm", "property": "relaxed structure and ground state", "method": {"name": "rev-vdW-DF2", "program": "VASP 6.6.1", "in_general": "The crystal is relaxed with density functional theory in VASP, a plane-wave PAW code, using rev-vdW-DF2, a nonlocal van der Waals functional, with spin. DFT starts from a learned potential's guess (PET-MAD or PET-OMat) where that lies near the starting structure, and from the starting structure too where the guess goes far. A few collinear magnetic orders are tried wherever a moment survives, and the relaxation keeps the starting symmetry unless such an order lowers it. All this is at 0 K, for perfectly ordered crystals, without zero-point energy, spin–orbit coupling or a Hubbard U. VASP gives the energies, forces and stresses, and our own optimiser moves the atoms and the cell, with the stress corrected for the finite cutoff.", "caveats": ["The ground state's runs didn't search the filling of the open d or f shell, so a state of lower energy, perhaps with a gap, may have been missed."]}, "values": {"volume_Å3_per_atom": 11.33, "density_g_per_cm3": 8.21, "formation_energy_eV_per_atom": -1.871, "band_gap_eV": 0.0, "magnetic_order": "antiferromagnetic", "net_spin_moment_μB_per_formula_unit": 0.0, "largest_atomic_spin_moment_μB": 0.28}, "structure": {"cell": {"a": 3.187, "b": 9.751, "c": 7.295}, "sites": [["Ca", "4c", 0, 0.2483, 0.25], ["Ir", "4a", 0, 0, 0], ["O", "4c", 0, 0.9219, 0.25], ["O", "8f", 0, 0.3732, 0.5502]], "relaxed_in": "rev-vdW-DF2", "starting_structure": "a measured one from the Crystallography Open Database", "before_relaxation": {"space_group": "Cmcm", "cell": {"a": 3.136, "b": 9.884, "c": 7.299}, "sites": [["Ca", "4c", 0, 0.2504, 0.25], ["Ir", "4a", 0, 0, 0], ["O", "4c", 0, 0.925, 0.25], ["O", "8f", 0, 0.3728, 0.5504]]}}, "measured": ["Measured at 293 K: a = 3.136 Å, b = 9.884 Å and c = 7.299 Å (Martin et al., American Mineralogist, 2007; COD 9010357). The relaxed volume is 0.2% larger. In the measured cell, the relaxed fractional coordinates put every atom within 0.04 Å of its measured place."], "notes_on_the_results": {"notes": ["Relaxed CaIrO₃: space group Cmcm, 10 atoms in the primitive cell, 11.33 Å³ per atom, 8.21 g/cm³", "Neighbours: Ca has 8 O (2 at 2.32, 4 at 2.46 and 2 at 2.51 Å) [1 more O at 3.18 Å]. Ir has 6 O (2 at 1.98 and 4 at 2.05 Å) [IrO₆ octahedron, angles 78 to 102°]. O1 has 2 Ir at 1.98 Å (135° apart) and 2 Ca at 2.32 Å. O2 has 2 Ir at 2.05 Å (102° apart) and 3 Ca (2 at 2.46 and 1 at 2.51 Å). The shortest Ca–Ir distance is 3.03 Å, Ca–Ca 3.19 Å and Ir–Ir 3.19 Å.", "Formation energy: −1.871 eV per atom, from fcc Ca (space group Fm-3m), fcc Ir (space group Fm-3m) and O₂ molecules.", "Magnetism: undecided, since the lowest states are too close to rank with confidence. One has a net moment of 0.4 μB per formula unit, and the results here are for another, which is antiferromagnetic, with no net moment. Spins are parallel out to 3.19 Å, and opposed in half of the Ir–Ir pairs at 3.65 Å and in half at 4.84 Å. The spins form (001) layers 3.6 Å apart, two up and two down. The moments within atomic spheres, whose radii are about 0.4 of each atom's shortest bond and so grow with it, are Ir ±0.28; O1 ±0.10 and 0.00; O2 ±0.06 μB.", "This is the lowest state found from ten collinear starts. On the structure relaxed from parallel spins, rougher runs with fewer k-points give the states these energies in meV per Ir, by the share of Ir–Ir pairs that are opposed: this order (half at 3.65 Å and none at 5.13 Å), −2.6; half at 3.65 Å and all at 5.13 Å, −2.5; all at 3.65 Å and none at 5.13 Å, −0.6; parallel, 0. With each relaxed and with the full k-points, this state lies 4.5 meV per Ir below parallel spins. The list leaves out further states, from +0.3 up.", "Band gap (rev-vdW-DF2): none, so it is a metal. The density of states at the Fermi level, averaged over about 0.1 eV, is 0.46 per eV per atom."]}, "run_times": {"this_calculation": ["VASP, rev-vdW-DF2 single point, 9 runs (10 atoms): from 31 s (144 k-points, light settings) to 2.8 min (432 k-points, spin-polarised) on 16 vCPUs, summing to 15 min.", "VASP, rev-vdW-DF2 single point, 8 runs (20 atoms, spin-polarised, light settings): from 2.0 min (80 k-points) to 2.9 min (72 k-points) on 32 vCPUs, summing to 18 min.", "The learned potential PET-OMat, finite-difference Hessian to precondition DFT's relaxation, 7 runs: from 7 s (10 atoms) to 11 s (20 atoms) on 4 vCPUs (Intel Xeon), summing to 66 s.", "VASP, rev-vdW-DF2 relaxation, 4 runs (10 atoms, spin-polarised): from 4.2 min (160 k-points, 4 steps) to 7.8 min (432 k-points, 3 steps) on 16 vCPUs (AMD EPYC), summing to 24 min.", "VASP, rev-vdW-DF2 relaxation, 3 runs (20 atoms, spin-polarised, 3 steps): from 9.3 min (80 k-points) to 13 min (216 k-points) on 32 vCPUs (Intel Xeon), summing to 32 min.", "VASP, rev-vdW-DF2 single point with band energies (20 atoms, 216 k-points, bands at 130 k-points, spin-polarised): 18 min on 32 vCPUs (AMD EPYC).", "Together these used 47 vCPU-hours."]}}